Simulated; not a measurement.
{"formula": "Na2MgSe2", "space_group": "Ibam", "property": "band gap", "method": {"name": "HSE06, without phonons or spin–orbit coupling, but for the values that name the coupling", "program": "dft", "known_error": "In our tests on 150 semiconductors to which it gave 1 to 4 eV, HSE06 missed the measured gap by 0.3 eV on average, and was up to about 1 eV too narrow in ionic ones."}, "notes": ["In our tests on 16 gaps under 4 eV, HSE06 with the coupling was 0.2 eV narrower than measured on average, and it can be 1 eV narrower in an ionic crystal."], "structure": {"cell": {"a": 6.982, "b": 11.354, "c": 6.284}, "sites": [["Na", "8j", 0.1368, 0.3587, 0], ["Mg", "4a", 0, 0, 0.25], ["Se", "8j", 0.2246, 0.1127, 0]], "relaxed_in": "r²SCAN+rVV10", "starting_structure": "a calculated one, made by putting other elements into a structure from the Materials Project or the Crystallography Open Database and relaxing it with the learned potential PET-OMat"}, "values": {"band_gap_eV": 3.15, "gap_type": "direct", "valence_top_at": "Γ", "conduction_bottom_at": "Γ", "least_direct_gap_eV": 3.15, "band_gap_with_spin_orbit_eV": 3.09}, "ground_state": {"method": "r²SCAN+rVV10", "program": "dft", "energy_above_hull_meV_per_atom": 31, "band_gap_eV": 2.84, "magnetic_order": "none"}, "notes_on_the_results": {"notes": ["The gap with spin–orbit coupling is HSE06's, less the 0.06 eV that the coupling takes from the gap in r²SCAN on this structure.", "The remaining notes are on the crystal's structure and ground state.", "The crystal lies 31 meV per atom above another structure of this formula, one from our own calculations in space group P2_1/c."]}, "run_times": {"this_property": ["HSE06 single point with band energies (10 atoms, 48 k-points, bands at 4 k-points): 18 s on 16 vCPUs (Intel Xeon).", "r²SCAN single point, 2 runs (10 atoms): 7 s (144 k-points) and 8 s (36 k-points) on 4 vCPUs.", "r²SCAN single point with band energies, 2 runs (10 atoms, 36 k-points): 8 s (bands at 12 k-points) and 12 s (bands at 65 k-points) on 4 vCPUs (Intel Xeon).", "r²SCAN+SOC single point with band energies (10 atoms, 36 k-points, with a search for the band edges over many further k-points): 5 s on 16 vCPUs (AMD EPYC).", "Together these used 8.5 vCPU-minutes.", "Of these, the runs added for a study of the band edges with spin–orbit coupling (methods run: r²SCAN, r²SCAN+SOC) used 3.7 vCPU-minutes.", "A calculation may also rest on runs that weren't added for it."]}}